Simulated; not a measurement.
{"formula": "C12H25Cl3CuN4", "space_group": "R3", "property": "orbital make-up of the electronic states", "method": {"name": "r²SCAN+rVV10, with Löwdin's projections of the states", "program": "our DFT code", "known_error": "In our tests on 61 crystals, our DFT code and VASP agreed within 0.05 eV on a centre and 1 point on a share nine times in ten, but another choice of orbitals often changes a share by 10 to 60% of itself, and typically moves a centre by 0.1 eV, or by 0.3 for an early metal's d and 0.7 for a metal's p."}, "notes": ["Our DFT code projects the states on free atoms' orbitals, made orthogonal by Löwdin's method, and our own script averages over energy, so counts and shares are approximate.", "A shell's centre is the mean energy of the middle 80% of its filled states, over all its element's atoms, and its marks are the means around their 10% and 90% points. Its count includes its share of the bonds, so a formally empty shell has one too.", "Energies are from the valence-band top, and states are counted down to −12 eV. A shell may have gaps between its marks, so its centre is a mean and needn't be a level. Weight in a distant band can pull a mark far out, and the centre too.", "The shares of the highest filled and the lowest empty state are means over any states that are degenerate with them. Those within 0.3 eV can differ, since a flatter band nearby can outweigh that state.", "The rest of the states lies in shells that aren't named, such as most elements' outer s, or in no orbital, as between the atoms. Most metals' empty p shells aren't projected on, so their neighbours' counts and shares take in part of that weight.", "The remaining notes are on the crystal's structure and ground state.", "r²SCAN binds monovalent Cu in halides too weakly against divalent Cu and the metal, by 0.3 to 0.5 eV for each Cu atom in our tests against measurement. So it makes the real CuCl, CuBr and CuI unstable, and halides with less Cu too stable.", "Without a U, the gap in r²SCAN+rVV10 of a compound with moments on an open d shell can be several times too narrow.", "r²SCAN+rVV10 can choose the wrong magnetic order, or give one to a crystal that really has none."], "caution": "Some of these results are doubtful; see the notes after them.", "structure": {"cell": {"a": 10.493, "c": 11.993}, "sites": [["N", "3a", 0, 0, 0], ["N", "3a", 0, 0, 0.2121], ["N", "3a", 0, 0, 0.4334], ["N", "3a", 0, 0, 0.6477], ["H", "3a", 0, 0, 0.3051], ["H", "9b", 0.039, 0.8219, 0.4348], ["H", "9b", 0.1013, 0.8748, 0.6217], ["H", "9b", 0.088, 0.8593, 0], ["H", "9b", 0.075, 0.2231, 0.1901], ["H", "9b", 0.1551, 0.7055, 0.8801], ["H", "9b", 0.1957, 0.7582, 0.3138], ["H", "9b", 0.2109, 0.7711, 0.6934], ["H", "9b", 0.1858, 0.4442, 0.1229], ["Cu", "3a", 0, 0, 0.8227], ["C", "9b", 0.0025, 0.8689, 0.0442], ["C", "9b", 0.0329, 0.886, 0.1702], ["C", "9b", 0.1347, 0.1301, 0.6033], ["C", "9b", 0.145, 0.1124, 0.4765], ["Cl", "9b", 0.003, 0.2271, 0.8246]], "relaxed_in": "r²SCAN+rVV10", "starting_structure": "a measured one from the Crystallography Open Database"}, "values": {"filled_shells": {"N 2p": {"electrons_per_atom": 3.2, "centre_eV": -5.54, "lower_mark_eV": -10.2, "upper_mark_eV": -1.4}, "H 1s": {"electrons_per_atom": 0.7, "centre_eV": -5.74, "lower_mark_eV": -9.9, "upper_mark_eV": -3.2}, "Cu 3d": {"electrons_per_atom": 9.4, "centre_eV": -1.91, "lower_mark_eV": -3.4, "upper_mark_eV": -0.3}, "C 2p": {"electrons_per_atom": 2.9, "centre_eV": -5.69, "lower_mark_eV": -8.9, "upper_mark_eV": -2.9}, "Cl 3p": {"electrons_per_atom": 5.7, "centre_eV": -1.61, "lower_mark_eV": -3.2, "upper_mark_eV": -0.6}}, "shares_within_0.3_eV_of_the_valence_band_top_percent": {"Cu 3d": 44, "Cl 3p": 34, "N 2p": 11, "C 2p": 6, "H 1s": 2, "the rest": 4}, "shares_within_0.3_eV_of_the_conduction_band_bottom_percent": {"Cu 3d": 54, "N 2p": 17, "Cl 3p": 15, "C 2p": 5, "H 1s": 2, "the rest": 7}, "shares_of_the_highest_filled_state_percent": {"N 2p": 33, "Cl 3p": 21, "Cu 3d": 19, "C 2p": 16, "H 1s": 4, "the rest": 8}, "shares_of_the_lowest_empty_state_percent": {"Cu 3d": 55, "N 2p": 16, "Cl 3p": 15, "C 2p": 4, "H 1s": 2, "the rest": 8}, "other_spins_edge_below_the_valence_band_top_eV": 0.15, "other_spins_edge_above_the_conduction_band_bottom_eV": 3.2, "top_and_bottom_have_opposite_spins": true}, "ground_state": {"method": "r²SCAN+rVV10", "program": "our DFT code", "energy_above_hull_meV_per_atom": 179, "magnetic_order": "ferromagnetic", "kind_of_order_is_decided_in_this_method": false}, "notes_on_the_results": {"notes": ["What a shell has below the lowest energy that is counted, as in the 2s bands of N, O and F, is left out, so its count can be short. That limit may run through a band here, so the marks and centres of N 2p may depend on it.", "The remaining notes are on the crystal's structure and ground state.", "The magnetic order is undecided, since the lowest states are too close to rank with confidence. The spins lie 7.3 Å or more apart and hardly couple, so they would be paramagnetic at all but the lowest temperatures.", "The gap depends on the order: in r²SCAN+rVV10 and on the same k-points, another state, with opposed spins and no net moment, has a gap that is 0.06 eV wider."]}, "run_times": {"this_property": ["Our DFT code, r²SCAN+rVV10 single point with density of states (45 atoms, 4×4×4 k-mesh, 8×8×8 k-mesh for the density of states, spin-polarised): 2.0 min on 16 vCPUs (AMD EPYC)."]}}